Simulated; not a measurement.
{"formula": "Li4SeO5", "space_group": "C2/c", "property": "phonon spectrum", "method": {"name": "harmonic phonons by finite displacements in r²SCAN", "program": "The DFT code for the forces and phonopy 4.13 for the interpolation, with our own scripts for the force constants and sums", "known_error": "In our tests of r²SCAN on insulators without moments, the highest optical frequency at Γ, without any longitudinal shift, was typically 1.3% from the measured one (91 crystals) and the entropy at 298 K 1.2% (62), with nine in ten within about 6 and 4%, but one soft polar mode was 30% too low."}, "notes": ["The force constants are from frozen waves at 6 distinct wavevectors, on a superlattice that is at least 10 Å across.", "The LO–TO splitting is from Born charges and ε∞ found by perturbation theory with r²SCAN.", "The optical frequencies at Γ are without the shift of the longitudinal modes.", "The sums over the modes are given whether or not the crystal survives to each temperature, and leave out anharmonicity and thermal expansion.", "An instability between the calculated wavevectors could be missed, as could a weak one to a uniform strain.", "The Debye temperature is that of a Debye spectrum with the same mean frequency, and can lie far from the usual one, which rests on the sound waves.", "The dispersion's lines are in the reciprocal axes of the conventional cell, and run from Γ up to the wave that doubles the primitive cell. A point with * is interpolated, which is least sure for the lowest branches, and can make a real mode imaginary. At ζ = 0 the longitudinal modes have their shift for that direction.", "Wavevectors q are in the reciprocal axes of the conventional cell.", "The remaining notes are on the crystal's structure and ground state.", "The gap in r²SCAN is typically 20 to 30% too narrow, by our tests."], "caution": "The crystal's structure or ground state is in some doubt; see the notes after the results.", "values": {"has_imaginary_modes": false, "highest_frequency_cm-1": 830, "optical_frequencies_at_gamma_cm-1": [122, 127, 173, 186, 214, 229, 242, 251, 254, 261, 262, 282, 289, 305, 309, 310, 330, 347, 351, 356, 364, 381, 386, 394, 406, 409, 410, 422, 427, 437, 468, 470, 476, 495, 498, 509, 511, 516, 533, 541, 545, 546, 550, 555, 562, 575, 590, 592, 603, 628, 660, 725, 731, 738, 750, 762, 796], "highest_longitudinal_frequency_at_gamma_cm-1": 830, "frequencies_at_zone_boundary_cm-1": {"q = (0, 0, 1/2)": [71, 71, 79, 79, 128, 128, 214, 214, 246, 246, 252, 252, 263, 263, 291, 291, 296, 296, 309, 309, 351, 351, 354, 354, 387, 387, 397, 397, 422, 422, 428, 428, 458, 458, 479, 479, 503, 503, 513, 513, 532, 532, 550, 550, 553, 553, 574, 574, 582, 582, 598, 598, 651, 651, 732, 732, 754, 754, 811, 811], "q = (1/2, 1/2, 1/2)": [99, 99, 125, 141, 146, 183, 189, 197, 208, 215, 245, 250, 254, 283, 289, 295, 296, 300, 311, 320, 363, 367, 369, 371, 379, 393, 401, 406, 411, 415, 434, 436, 445, 448, 456, 465, 482, 483, 495, 504, 529, 531, 545, 550, 564, 565, 580, 580, 598, 598, 623, 626, 639, 660, 730, 746, 754, 758, 794, 798], "q = (1/2, 1/2, 0)": [101, 103, 110, 130, 143, 173, 196, 202, 210, 223, 230, 257, 268, 270, 278, 284, 305, 309, 321, 324, 362, 364, 374, 376, 387, 396, 398, 400, 403, 415, 424, 432, 447, 449, 454, 465, 480, 494, 510, 518, 519, 532, 534, 539, 553, 568, 586, 590, 599, 603, 606, 618, 651, 654, 742, 749, 754, 768, 771, 806], "q = (1, 0, 0)": [105, 117, 139, 172, 179, 185, 197, 199, 225, 226, 227, 247, 253, 261, 282, 297, 300, 305, 307, 312, 364, 378, 380, 388, 392, 402, 403, 410, 423, 426, 426, 429, 450, 454, 457, 478, 478, 479, 509, 515, 526, 532, 534, 540, 545, 557, 562, 574, 586, 588, 626, 666, 675, 685, 720, 737, 756, 756, 758, 780], "q = (1, 0, 1/2)": [136, 136, 153, 153, 169, 169, 198, 198, 215, 215, 242, 242, 267, 267, 286, 286, 301, 301, 307, 307, 366, 366, 394, 394, 400, 400, 405, 405, 413, 413, 431, 431, 454, 454, 461, 461, 481, 481, 517, 517, 521, 521, 533, 533, 557, 557, 571, 571, 589, 589, 632, 632, 693, 693, 726, 726, 751, 751, 773, 773]}, "dispersion_cm-1": {"(ζ, 0, 0)": {"ζ = 0": [0, 0, 0, 122, 127, 173, 186, 215, 242, 251, 254, 261, 261, 275, 282, 289, 305, 309, 310, 330, 347, 351, 363, 364, 386, 390, 394, 406, 409, 410, 427, 437, 456, 468, 470, 476, 498, 509, 511, 516, 533, 541, 545, 546, 550, 551, 562, 568, 590, 592, 598, 603, 660, 701, 725, 738, 750, 762, 790, 796], "ζ = 1/2*": [70, 81, 127, 143, 144, 158, 200, 224, 227, 228, 239, 244, 259, 278, 281, 288, 303, 305, 312, 313, 368, 373, 378, 378, 384, 387, 400, 409, 410, 425, 429, 441, 445, 453, 465, 465, 489, 498, 508, 523, 531, 531, 538, 542, 554, 560, 563, 570, 590, 594, 597, 635, 666, 695, 725, 738, 753, 759, 781, 785], "ζ = 1": [105, 117, 139, 172, 179, 185, 197, 199, 225, 226, 227, 247, 253, 261, 282, 297, 300, 305, 307, 312, 364, 378, 380, 388, 392, 402, 403, 410, 423, 426, 426, 429, 450, 454, 457, 478, 478, 479, 509, 515, 526, 532, 534, 540, 545, 557, 562, 574, 586, 588, 626, 666, 675, 685, 720, 737, 756, 756, 758, 780]}, "(0, ζ, 0)": {"ζ = 0": [0, 0, 0, 122, 127, 173, 186, 214, 229, 242, 251, 254, 261, 262, 282, 289, 305, 309, 310, 330, 351, 353, 356, 364, 381, 388, 394, 406, 409, 410, 422, 427, 453, 468, 476, 490, 495, 498, 509, 511, 527, 541, 545, 545, 550, 555, 562, 575, 588, 592, 603, 618, 628, 660, 725, 731, 750, 752, 796, 830], "ζ = 1/2*": [75, 122, 131, 143, 148, 158, 186, 197, 206, 236, 239, 244, 251, 259, 281, 301, 303, 313, 319, 325, 359, 362, 374, 376, 381, 393, 396, 403, 410, 418, 422, 430, 453, 454, 458, 467, 480, 486, 516, 521, 526, 527, 533, 540, 548, 563, 574, 595, 599, 601, 607, 629, 633, 672, 739, 747, 748, 764, 777, 804], "ζ = 1": [105, 117, 139, 172, 179, 185, 197, 199, 225, 226, 227, 247, 253, 261, 282, 297, 300, 305, 307, 312, 364, 378, 380, 388, 392, 402, 403, 410, 423, 426, 426, 429, 450, 454, 457, 478, 478, 479, 509, 515, 526, 532, 534, 540, 545, 557, 562, 574, 586, 588, 626, 666, 675, 685, 720, 737, 756, 756, 758, 780]}, "(0, 0, ζ)": {"ζ = 0": [0, 0, 0, 122, 127, 173, 186, 214, 239, 242, 251, 254, 261, 263, 282, 289, 305, 309, 310, 330, 347, 351, 359, 364, 386, 392, 394, 406, 409, 410, 425, 437, 448, 468, 470, 476, 498, 506, 509, 516, 533, 541, 545, 546, 550, 553, 562, 575, 590, 592, 603, 603, 635, 660, 725, 738, 750, 762, 796, 821], "ζ = 1/4*": [35, 42, 69, 108, 109, 164, 196, 225, 238, 243, 250, 252, 261, 267, 283, 293, 301, 302, 308, 322, 345, 353, 355, 366, 381, 390, 392, 404, 414, 417, 431, 434, 445, 467, 474, 480, 497, 507, 509, 516, 532, 537, 548, 550, 551, 553, 565, 575, 584, 595, 595, 601, 642, 658, 727, 736, 751, 759, 801, 818], "ζ = 1/2": [71, 71, 79, 79, 128, 128, 214, 214, 246, 246, 252, 252, 263, 263, 291, 291, 296, 296, 309, 309, 351, 351, 354, 354, 387, 387, 397, 397, 422, 422, 428, 428, 458, 458, 479, 479, 503, 503, 513, 513, 532, 532, 550, 550, 553, 553, 574, 574, 582, 582, 598, 598, 651, 651, 732, 732, 754, 754, 811, 811]}}, "density_of_states": {"bin_width_cm-1": 50, "percent_of_modes": [0, 2, 5, 5, 7, 8, 6, 11, 11, 8, 11, 10, 4, 3, 4, 6, 1]}, "mean_frequency_cm-1": 429, "mean_frequency_by_element_cm-1": {"Li": 412, "Se": 335, "O": 461}, "debye_temperature_of_the_mean_frequency_K": 823, "widest_gap_cm-1": 15, "branch_groups": [{"branches": 20, "range_cm-1": [0, 330], "kinetic_energy_percent": {"O": 54, "Li": 29, "Se": 17}}, {"branches": 40, "range_cm-1": [345, 830], "kinetic_energy_percent": {"O": 48, "Li": 45}}], "zero_point_energy_meV_per_atom": 79.8, "vibrational_free_energy_meV_per_atom": {"50 K": 80, "100 K": 79, "200 K": 74, "298 K": 62, "600 K": -6, "1000 K": -151}, "vibrational_entropy_J_per_K_mol_atoms": {"50 K": 0.5, "100 K": 2.3, "200 K": 8.2, "298 K": 14.2, "600 K": 28.4, "1000 K": 40.4}, "isochoric_heat_capacity_J_per_K_mol_atoms": {"50 K": 1.2, "100 K": 4.8, "200 K": 12.6, "298 K": 17.4, "600 K": 22.6, "1000 K": 24.0}, "isochoric_specific_heat_at_298_K_J_per_g_K": 0.933, "mean_on_site_force_constant_N_per_m": {"Li": 75, "Se": 797, "O": 239}, "rms_displacement_along_one_axis_at_298_K_Å": {"Li": 0.109, "Se": 0.066, "O": 0.085}, "rms_displacement_along_one_axis_at_0_K_Å": {"Li": 0.082, "Se": 0.034, "O": 0.056}, "rms_displacement_by_axis_at_298_K_Å": {"Li": {"a": 0.112, "b": 0.108, "c": 0.108}, "Se": {"a": 0.061, "b": 0.068, "c": 0.067}, "O": {"a": 0.079, "b": 0.089, "c": 0.086}}}, "structure": {"cell": {"a": 8.692, "b": 5.725, "c": 7.797, "beta": 98.22}, "sites": [["Li", "8f", 0.1063, 0.1717, 0.4432], ["Li", "8f", 0.1984, 0.3354, 0.1464], ["Se", "4e", 0, 0.6714, 0.25], ["O", "4e", 0, 0.3711, 0.25], ["O", "8f", 0.0889, 0.1785, 0.9265], ["O", "8f", 0.178, 0.3288, 0.6596]], "relaxed_in": "r²SCAN", "starting_structure": "a calculated one from the Materials Project"}, "ground_state": {"method": "r²SCAN", "program": "dft", "energy_above_hull_meV_per_atom": 0, "magnetic_order": "none"}, "notes_on_the_results": {"notes": ["The zone's boundary is listed only where a wave doubles the cell. The softest mode there has 43% of its kinetic energy on O, 43% on Se and 14% on Li, and moves the atoms mostly along b.", "The remaining notes are on the crystal's structure and ground state.", "Learned potentials relaxed some other structures of this formula and put them higher, and DFT didn't calculate them, so one may still be lower."]}, "run_times": {"this_property": ["r²SCAN single point (20 atoms, 128 k-points): 19 s on 4 vCPUs (AMD EPYC).", "r²SCAN single point, 138 runs: from 8 s (20 atoms, 128 k-points) to 25 s (40 atoms, 64 k-points) on 16 vCPUs (AMD EPYC), summing to 37 min.", "r²SCAN DFPT permittivity and Born charges with their ground state (20 atoms, 48 k-points, further k-points of its own for the field's response): 12 s on 16 vCPUs (AMD EPYC).", "phonopy, phonon spectrum and thermal properties from given force constants (20 atoms): 19 s on 4 vCPUs (Intel Xeon).", "phonopy, phonon density of states from given force constants (20 atoms): 9 s on 4 vCPUs (Intel Xeon).", "phonopy, phonon dispersion from given force constants (20 atoms): 2 s on 4 vCPUs (Intel Xeon).", "Together these used 9.9 vCPU-hours."]}}